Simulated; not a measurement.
{"material": "amorphous Zn₀.₉Ta₀.₁O₀.₇N₀.₃ on GaN", "family": "amorphous insulators on GaN and silicon carbide", "design": {"channel": "GaN", "host": "Zn", "guest": "Ta", "share": 0.1, "nitrogen": 0.3}, "what": "one cell of amorphous Zn₀.₉Ta₀.₁O₀.₇N₀.₃", "formula": "Ta7Zn63N21O49", "method": "Quenched from the melt with the learned potential PET-MAD, which also gave the vibrations, and relaxed with its cell in r²SCAN (our DFT code). The gap with vibrations is from one snapshot, so its difference from the gap at rest is noisy. A gap is at Γ. It passes over one filled level for every 20 anions, and up to as many empty ones that are spread over fewer than ten atoms. The optical permittivity is from r²SCAN in VASP.", "check_against_measurements": {"summary": "Barriers for holes were compared with 18 photoemission values from three groups, mostly of simple oxides on GaN. A change of insulator within one group's values was 0.63 eV off, against 1.03 eV for predicting no change, but among the metal oxides alone it was hardly better than predicting no change. Barriers for electrons failed the same check (1.6 eV off, no better than no change), and oxynitrides, the interface's own dipole and the other properties are unchecked.", "properties": {"barrier for holes": {"bar": "missed, with an error in a change of 0.63 eV, where 0.5 was allowed and predicting no change gives 1.03", "least_change_taken_as_resolved": "0.65 eV"}}, "failed": {"barrier for electrons": "an error in a change of 1.63 eV, against a bar of 0.50 and 1.60 for predicting no change"}}, "known_limit": "Against 12 measured cases on GaN and SiC, ten of this method's conduction edges were within about 0.8 eV, as often high as low. MgO's was about 3 eV too low, and that of an oxide of Al and Ti 1.5 eV too high. So a change in the barrier for electrons between insulators was no better than predicting none.", "caveats": ["By our own rule, a cell is partly crystallised if its cations' strongest Bragg peak is over half a perfect crystal's. Glassy ones have 0.15 to 0.4 of it, and some lie between.", "The hybrid's gaps of these glasses can miss those of real films by about 2 eV either way. Silica's is 9.9 eV against a measured 8.9 (Afanas'ev and Stesmans, 2000), and MgO's barriers on GaN are 2.3 eV for holes and 0.1 for electrons, against a measured 1.2 and 2.8 (Supardan and colleagues, 2019)."], "quench_ps": 15.6, "partly_crystallised": false, "density_g_cm3": 5.643, "optical_permittivity_zz": 4.76, "gap_ev": {"r2scan": 1.476, "hse06": 2.449, "dielectric_dependent_pbe0": 2.844, "dielectric_dependent_pbe0_with_vibrations": 2.701}, "cations": {"Ta": {"anions_around": 5.0, "median_bond_angstrom": 1.936}, "Zn": {"anions_around": 3.524, "median_bond_angstrom": 1.977}}, "largest_force_left_ev_angstrom": 0.117, "structure_from_learned_potential": {"lattice_angstrom": [[12.481, 0.0, 0.0], [0.0, 12.481, 0.0], [0.0, 0.0, 12.481]], "sites_fractional": [["O", 0.9445, 0.0907, 0.0472], ["Zn", 0.5834, 0.4823, 0.9162], ["Zn", 0.0853, 0.1281, 0.3021], ["Ta", 0.1949, 0.6363, 0.5074], ["Zn", 0.5925, 0.9228, 0.5522], ["Zn", 0.3015, 0.2596, 0.3872], ["Ta", 0.3186, 0.6097, 0.2732], ["Zn", 0.3387, 0.1351, 0.7468], ["O", 0.4188, 0.0518, 0.8528], ["O", 0.3297, 0.5097, 0.1511], ["N", 0.8828, 0.8127, 0.378], ["N", 0.3202, 0.9496, 0.3684], ["O", 0.1746, 0.7544, 0.6052], ["N", 0.9102, 0.7129, 0.6501], ["Zn", 0.4897, 0.9391, 0.3558], ["Zn", 0.9335, 0.0732, 0.5706], ["Zn", 0.6218, 0.6746, 0.0969], ["Zn", 0.3468, 0.8316, 0.4731], ["O", 0.0924, 0.8654, 0.2944], ["O", 0.4673, 0.5938, 0.3077], ["Zn", 0.943, 0.9622, 0.7563], ["Zn", 0.9137, 0.1966, 0.8117], ["O", 0.4948, 0.8197, 0.4812], ["O", 0.7098, 0.6222, 0.6996], ["Zn", 0.9648, 0.567, 0.099], ["Ta", 0.777, 0.766, 0.6996], ["N", 0.1435, 0.4283, 0.8032], ["O", 0.7579, 0.1845, 0.7894], ["O", 0.5161, 0.5623, 0.5455], ["Zn", 0.5558, 0.6085, 0.6876], ["Zn", 0.0127, 0.7451, 0.2725], ["Ta", 0.5116, 0.2625, 0.3384], ["O", 0.0792, 0.3008, 0.0924], ["O", 0.5726, 0.0259, 0.6592], ["Zn", 0.6775, 0.9141, 0.1979], ["O", 0.2375, 0.3232, 0.9722], ["Zn", 0.5868, 0.4233, 0.509], ["O", 0.2155, 0.5208, 0.3418], ["O", 0.9462, 0.0761, 0.325], ["O", 0.0787, 0.8928, 0.7674], ["N", 0.8111, 0.3054, 0.1387], ["Zn", 0.8089, 0.7167, 0.2517], ["O", 0.8047, 0.9213, 0.7277], ["N", 0.9359, 0.6202, 0.2363], ["Zn", 0.236, 0.3873, 0.6727], ["Zn", 0.1231, 0.0626, 0.8072], ["O", 0.1719, 0.1896, 0.425], ["O", 0.4697, 0.3769, 0.9625], ["Zn", 0.0631, 0.314, 0.467], ["Zn", 0.3786, 0.4748, 0.5085], ["N", 0.6137, 0.1728, 0.0258], ["Zn", 0.0168, 0.3767, 0.7226], ["Zn", 0.9645, 0.5301, 0.3646], ["Zn", 0.731, 0.5555, 0.4044], ["O", 0.0991, 0.6813, 0.8401], ["O", 0.5285, 0.9205, 0.2111], ["O", 0.701, 0.3904, 0.8709], ["Zn", 0.1395, 0.4053, 0.2759], ["Zn", 0.0486, 0.7309, 0.7097], ["Zn", 0.5483, 0.0702, 0.9419], ["O", 0.0542, 0.6278, 0.4563], ["Ta", 0.4196, 0.716, 0.8885], ["Zn", 0.4942, 0.9385, 0.7648], ["Zn", 0.7361, 0.826, 0.4222], ["O", 0.4148, 0.1536, 0.3076], ["Zn", 0.6849, 0.1995, 0.5462], ["O", 0.1014, 0.519, 0.0283], ["O", 0.6972, 0.8055, 0.579], ["O", 0.3171, 0.5969, 0.9235], ["Ta", 0.0993, 0.3867, 0.9478], ["N", 0.5193, 0.7569, 0.0027], ["O", 0.6453, 0.9537, 0.4034], ["Zn", 0.8432, 0.555, 0.6378], ["Zn", 0.9006, 0.0545, 0.1832], ["O", 0.623, 0.9604, 0.8681], ["Zn", 0.7478, 0.0713, 0.3749], ["Ta", 0.2214, 0.2302, 0.1138], ["O", 0.5196, 0.335, 0.2059], ["Zn", 0.7169, 0.1811, 0.1377], ["O", 0.5116, 0.5891, 0.8319], ["Zn", 0.1207, 0.143, 0.6077], ["O", 0.2295, 0.0523, 0.6803], ["N", 0.4286, 0.3426, 0.4424], ["O", 0.7602, 0.7613, 0.8623], ["Zn", 0.8054, 0.6488, 0.9374], ["O", 0.1799, 0.0968, 0.9411], ["N", 0.252, 0.5143, 0.5816], ["O", 0.6463, 0.4349, 0.3683], ["O", 0.467, 0.7871, 0.7626], ["Zn", 0.7027, 0.0399, 0.7489], ["Zn", 0.9288, 0.2452, 0.0455], ["Zn", 0.1421, 0.8181, 0.8934], ["O", 0.3361, 0.9526, 0.0992], ["N", 0.3515, 0.2881, 0.7269], ["O", 0.7991, 0.107, 0.5187], ["Zn", 0.4924, 0.2569, 0.0682], ["Zn", 0.2304, 0.8365, 0.0808], ["Zn", 0.0882, 0.0274, 0.0544], ["O", 0.3594, 0.1784, 0.0699], ["N", 0.0695, 0.0007, 0.5168], ["Zn", 0.9208, 0.7142, 0.4913], ["Zn", 0.7318, 0.3416, 0.7203], ["Zn", 0.4542, 0.476, 0.0801], ["Zn", 0.3206, 0.0437, 0.9748], ["O", 0.8553, 0.5549, 0.4838], ["O", 0.0982, 0.3007, 0.611], ["Zn", 0.8994, 0.3305, 0.2538], ["Zn", 0.4849, 0.2981, 0.6657], ["Zn", 0.2366, 0.6021, 0.0589], ["Zn", 0.4558, 0.858, 0.098], ["O", 0.87, 0.4257, 0.7184], ["O", 0.6758, 0.6884, 0.3556], ["Zn", 0.3561, 0.3362, 0.8721], ["O", 0.2536, 0.3095, 0.2372], ["Zn", 0.7468, 0.4413, 0.0877], ["N", 0.6227, 0.3191, 0.6165], ["Zn", 0.642, 0.8275, 0.9347], ["Zn", 0.195, 0.5701, 0.8312], ["O", 0.7254, 0.7816, 0.1345], ["Zn", 0.144, 0.9129, 0.6243], ["Zn", 0.2034, 0.0174, 0.4392], ["Zn", 0.5763, 0.4926, 0.2453], ["N", 0.293, 0.7035, 0.4082], ["N", 0.8511, 0.5303, 0.0026], ["Zn", 0.5338, 0.6775, 0.4296], ["O", 0.636, 0.1959, 0.3904], ["N", 0.9642, 0.3137, 0.9014], ["Zn", 0.3185, 0.0413, 0.2305], ["O", 0.0971, 0.8776, 0.0263], ["Zn", 0.9849, 0.9315, 0.3956], ["N", 0.9931, 0.1067, 0.7208], ["Zn", 0.2377, 0.8269, 0.2959], ["N", 0.1713, 0.0999, 0.1789], ["N", 0.2677, 0.7188, 0.1735], ["N", 0.0046, 0.3785, 0.3457], ["Zn", 0.6846, 0.2432, 0.9149], ["O", 0.3033, 0.8109, 0.9187], ["N", 0.6086, 0.5229, 0.0911], ["O", 0.7487, 0.0497, 0.2173], ["Zn", 0.8581, 0.4327, 0.8846]]}, "structure_after_r2scan": {"lattice_angstrom": [[12.761, 0.021, 0.067], [0.021, 12.073, -0.25], [0.067, -0.25, 12.352]], "sites_fractional": [["O", 0.9416, 0.0937, 0.0429], ["Zn", 0.5837, 0.4762, 0.8539], ["Zn", 0.0888, 0.1226, 0.2785], ["Ta", 0.2062, 0.6523, 0.527], ["Zn", 0.5893, 0.9198, 0.5511], ["Zn", 0.2953, 0.2657, 0.3609], ["Ta", 0.3207, 0.5893, 0.2538], ["Zn", 0.3286, 0.148, 0.7633], ["O", 0.4077, 0.0465, 0.8474], ["O", 0.3629, 0.518, 0.1185], ["N", 0.8859, 0.8209, 0.3943], ["N", 0.3276, 0.9426, 0.3757], ["O", 0.2288, 0.7925, 0.6034], ["N", 0.8966, 0.7103, 0.6628], ["Zn", 0.4842, 0.9108, 0.3533], ["Zn", 0.9271, 0.0709, 0.5728], ["Zn", 0.6281, 0.6941, 0.2051], ["Zn", 0.3413, 0.8354, 0.502], ["O", 0.1154, 0.866, 0.2831], ["O", 0.4602, 0.5731, 0.3112], ["Zn", 0.9366, 0.9693, 0.7676], ["Zn", 0.9088, 0.2066, 0.8202], ["O", 0.4879, 0.8142, 0.49], ["O", 0.7002, 0.6119, 0.6894], ["Zn", 0.972, 0.5753, 0.0943], ["Ta", 0.7635, 0.7601, 0.7185], ["N", 0.1348, 0.4252, 0.7931], ["O", 0.759, 0.1828, 0.795], ["O", 0.5134, 0.5568, 0.5398], ["Zn", 0.5516, 0.6437, 0.6663], ["Zn", 0.0504, 0.7335, 0.2709], ["Ta", 0.5058, 0.2465, 0.347], ["O", 0.0854, 0.3004, 0.0859], ["O", 0.5855, 0.0348, 0.6608], ["Zn", 0.6676, 0.92, 0.2132], ["O", 0.2366, 0.3267, 0.9587], ["Zn", 0.5996, 0.4184, 0.5223], ["O", 0.1991, 0.5127, 0.2797], ["O", 0.9525, 0.0746, 0.3081], ["O", 0.068, 0.8909, 0.7725], ["N", 0.8085, 0.3161, 0.1415], ["Zn", 0.8498, 0.7397, 0.2569], ["O", 0.8021, 0.9169, 0.7583], ["N", 0.9573, 0.6212, 0.2421], ["Zn", 0.2337, 0.3707, 0.6677], ["Zn", 0.1154, 0.0768, 0.8111], ["O", 0.1755, 0.1836, 0.4036], ["O", 0.4839, 0.4115, 0.9589], ["Zn", 0.0704, 0.305, 0.4504], ["Zn", 0.3809, 0.4743, 0.5189], ["N", 0.6048, 0.1853, 0.0227], ["Zn", 0.014, 0.3789, 0.7119], ["Zn", 0.9834, 0.5315, 0.3705], ["Zn", 0.7379, 0.5542, 0.4005], ["O", 0.1232, 0.6768, 0.8163], ["O", 0.5367, 0.8347, 0.2163], ["O", 0.7098, 0.4009, 0.8702], ["Zn", 0.1212, 0.3852, 0.227], ["Zn", 0.0147, 0.7263, 0.7426], ["Zn", 0.5189, 0.083, 0.9513], ["O", 0.0673, 0.6378, 0.4809], ["Ta", 0.4099, 0.7005, 0.8629], ["Zn", 0.4949, 0.942, 0.7613], ["Zn", 0.7399, 0.8219, 0.4348], ["O", 0.4148, 0.1389, 0.2958], ["Zn", 0.6575, 0.1632, 0.5805], ["O", 0.1082, 0.53, 0.0247], ["O", 0.694, 0.8108, 0.5944], ["O", 0.3086, 0.5844, 0.8947], ["Ta", 0.1001, 0.3941, 0.9403], ["N", 0.4925, 0.7165, 0.9897], ["O", 0.6403, 0.9408, 0.3922], ["Zn", 0.8368, 0.55, 0.6304], ["Zn", 0.8783, 0.0646, 0.1754], ["O", 0.6017, 0.958, 0.8825], ["Zn", 0.7346, 0.0752, 0.3836], ["Ta", 0.2346, 0.2153, 0.0841], ["O", 0.5458, 0.3122, 0.2159], ["Zn", 0.6964, 0.2065, 0.1427], ["O", 0.4895, 0.5711, 0.7905], ["Zn", 0.1122, 0.1432, 0.6067], ["O", 0.2215, 0.0645, 0.6874], ["N", 0.4142, 0.3401, 0.4346], ["O", 0.7309, 0.7454, 0.8746], ["Zn", 0.7814, 0.6946, 0.0139], ["O", 0.1898, 0.0921, 0.9412], ["N", 0.2587, 0.5268, 0.6044], ["O", 0.6563, 0.4257, 0.3816], ["O", 0.4881, 0.7807, 0.7481], ["Zn", 0.6984, 0.0336, 0.7795], ["Zn", 0.9288, 0.2575, 0.0494], ["Zn", 0.1561, 0.815, 0.8866], ["O", 0.3422, 0.935, 0.0965], ["N", 0.3523, 0.3012, 0.7378], ["O", 0.7931, 0.1011, 0.5251], ["Zn", 0.4921, 0.2919, 0.0631], ["Zn", 0.2002, 0.8553, 0.1265], ["Zn", 0.0792, 0.0278, 0.0473], ["O", 0.3743, 0.1854, 0.0506], ["N", 0.0702, 0.0025, 0.5164], ["Zn", 0.9266, 0.7197, 0.5029], ["Zn", 0.74, 0.336, 0.7189], ["Zn", 0.5014, 0.5531, 0.0527], ["Zn", 0.3097, 0.9821, 0.952], ["O", 0.863, 0.5613, 0.4766], ["O", 0.1019, 0.3023, 0.5974], ["Zn", 0.8907, 0.3351, 0.2613], ["Zn", 0.4848, 0.3057, 0.6824], ["Zn", 0.2474, 0.5992, 0.0417], ["Zn", 0.4217, 0.7989, 0.1131], ["O", 0.8711, 0.423, 0.7119], ["O", 0.669, 0.6885, 0.364], ["Zn", 0.359, 0.3829, 0.879], ["O", 0.2588, 0.3015, 0.212], ["Zn", 0.7579, 0.466, 0.0962], ["N", 0.6191, 0.3146, 0.6321], ["Zn", 0.6021, 0.8102, 0.9282], ["Zn", 0.2125, 0.5627, 0.7652], ["O", 0.753, 0.7903, 0.1481], ["Zn", 0.1379, 0.9213, 0.6335], ["Zn", 0.2053, 0.0212, 0.4356], ["Zn", 0.5765, 0.471, 0.2557], ["N", 0.2927, 0.6803, 0.4071], ["N", 0.8537, 0.5582, 0.0056], ["Zn", 0.5239, 0.6668, 0.4264], ["O", 0.611, 0.1767, 0.423], ["N", 0.9594, 0.3292, 0.9087], ["Zn", 0.3181, 0.0315, 0.2276], ["O", 0.0993, 0.8704, 0.0202], ["Zn", 0.9865, 0.9403, 0.3896], ["N", 0.989, 0.1126, 0.7243], ["Zn", 0.2566, 0.8096, 0.3156], ["N", 0.182, 0.0865, 0.1625], ["N", 0.2848, 0.7214, 0.1685], ["N", 0.0088, 0.3741, 0.337], ["Zn", 0.6832, 0.2538, 0.919], ["O", 0.3112, 0.8219, 0.882], ["N", 0.6308, 0.5493, 0.1337], ["O", 0.7331, 0.0641, 0.2226], ["Zn", 0.8594, 0.4574, 0.8843]]}, "run_times": ["r²SCAN and HSE06 on the channel's crystal in our DFT code (4 atoms): 11 s on 16 vCPUs (Intel Xeon).", "melt, quench and vibrations of the glass with PET-MAD, 6 runs (140 atoms): 3,930 to 4,071 s each on 4 vCPUs (AMD EPYC).", "r²SCAN relaxation of the glass in our DFT code, 6 runs (140 atoms): 336 to 2,081 s each on 16 vCPUs (AMD EPYC, Intel Xeon).", "levels of the glass in our DFT code, once with HSE06 and twice with dielectric-dependent PBE0, 6 runs (140 atoms): 704 to 1,153 s each on 16 vCPUs (AMD EPYC).", "melt and quench of the insulator on the channel with PET-MAD, 10 runs (316 atoms): 930 to 1,971 s each on 16 vCPUs (AMD EPYC, Intel Xeon).", "r²SCAN relaxation of the stack in our DFT code, 10 runs (406 atoms): 478 to 844 s each on 16 vCPUs (AMD EPYC, Intel Xeon)."]}